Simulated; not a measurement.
{"formula": "Bi4SiSe7", "space_group": "P-3m1", "property": "Bader charges", "method": {"name": "r²SCAN+rVV10, with Bader's analysis of the density", "program": "our DFT code", "known_error": "In our tests on over 100 crystals, our DFT code's and VASP's mean charges of an element differed by 0.01 e in the median, and by about 0.3 e at most, in perchlorates, where our DFT code's match a calculation with all the electrons."}, "notes": ["Sites are numbered by element in the order of the structure's list, and are given only where an element's atoms differ by 0.05 e or more.", "A Bader charge is not an oxidation state: in a salt it's usually smaller, and in an alloy it also counts how the atoms share the space.", "Our own script averages the atoms' charges, and gives any maximum of the density on a bond between two like atoms of a non-metal or metalloid to those atoms.", "The values leave out spin–orbit coupling.", "The remaining notes are on the crystal's structure and ground state.", "The ground state's two gaps alone don't show whether spin–orbit coupling has inverted the bands.", "Without spin–orbit coupling, the gap in r²SCAN+rVV10 of a compound of Pb, Bi or Po can be far wider than the real one, as it is in PbTe and Bi₂Te₃.", "With spin–orbit coupling a gap in r²SCAN+rVV10 is usually too narrow, unless the bands are inverted, so it needn't be nearer the real one than the gap without."], "structure": {"cell": {"a": 4.093, "c": 22.798}, "sites": [["Bi", "2d", "1/3", "2/3", 0.152], ["Bi", "2d", "1/3", "2/3", 0.4143], ["Si", "1a", 0, 0, 0], ["Se", "1b", 0, 0, 0.5], ["Se", "2c", 0, 0, 0.2214], ["Se", "2d", "1/3", "2/3", 0.655], ["Se", "2d", "1/3", "2/3", 0.9355]], "relaxed_in": "r²SCAN+rVV10", "starting_structure": "a calculated one from the Alexandria database"}, "values": {"mean_charges_e": {"Bi": 1.08, "Si": 0.78, "Se": -0.73}, "charges_of_unlike_sites_e": {"Se1": -0.9, "Se2": -0.64, "Se3": -0.65, "Se4": -0.81}, "mean_basin_volumes_Å3": {"Bi": 24.1, "Si": 17.2, "Se": 31.0}}, "ground_state": {"method": "r²SCAN+rVV10", "program": "our DFT code", "energy_above_hull_meV_per_atom": 112, "magnetic_order": "none"}, "run_times": {"this_property": ["Our DFT code, r²SCAN+rVV10 single point with Bader charges (12 atoms, 144 k-points): 34 s on 4 vCPUs (AMD EPYC)."]}}